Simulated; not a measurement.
{"material": "amorphous Zn₅₈Sn₂₄Mg₁₈ oxide", "nominal_atomic_percent": {"Mg": 8.04, "O": 55.36, "Sn": 10.71, "Zn": 25.89}, "how_its_cells_were_made": "The learned potential PET-MAD-S 1.6 cooled 6 melts of about 100 atoms (starting temperature 3200 to 3700 K) at 71 to 81 K/ps, with its pressure corrected to DFT's, to 45% of their starting temperature, and then to 300 K in a few ps. VASP, in r²SCAN+rVV10 without spin, then relaxed each glass's atoms and volume at 0 K. Springs kept the hot anions from pairing. So fast a quench leaves more disorder than a real glass has, and the composition may really crystallise or unmix.", "cell": "Number 1 of 6. One cell's values scatter about the glass's.", "atoms_in_the_cell": {"Mg": 8, "O": 56, "Sn": 11, "Zn": 26}, "structure": {"method": "A learned potential's quench, last relaxed in r²SCAN+rVV10 by our DFT code.", "cubic_cell_side_angstrom": 10.827, "positions_angstrom": {"Mg": [[4.43, 9.01, 1.73], [8.74, 7.02, 8.71], [2.9, 3.64, 10.2], [0.71, 6.58, 9.43], [8.54, 0.18, 6.06], [6.31, 1.81, 6.97], [7.45, 9.23, 1.37], [5.89, 3.81, 3.52]], "O": [[8.72, 5.72, 2.42], [7.83, 0.72, 7.76], [4.06, 6.6, 6.07], [4.16, 4.16, 8.72], [10.48, 6.98, 7.79], [4.54, 2.25, 6.31], [2.89, 9.38, 5.5], [4.8, 8.25, 8.5], [9.81, 1.23, 9.59], [8.85, 8.95, 8.6], [6.97, 6.28, 8.17], [2.4, 7.09, 8.43], [1.05, 7.51, 5.45], [1.26, 4.71, 9.85], [2.02, 2.13, 8.9], [10.34, 3.46, 3.95], [6.03, 9.39, 6.25], [6.66, 4.69, 0.06], [5.67, 5.62, 2.87], [9.17, 5.66, 5.6], [1.65, 4.71, 6.65], [0.91, 10.01, 7.84], [4.06, 7.37, 0.6], [6.8, 2.46, 2.47], [7.15, 1.2, 5.09], [2.0, 1.87, 2.79], [3.47, 4.79, 0.92], [1.79, 1.74, 5.56], [1.16, 5.01, 2.14], [9.82, 1.6, 5.72], [7.18, 1.43, 10.5], [3.82, 1.9, 0.51], [9.82, 0.87, 2.75], [7.19, 4.11, 4.91], [9.54, 3.26, 0.77], [2.81, 7.04, 3.21], [7.72, 9.75, 3.29], [5.86, 10.52, 1.56], [9.08, 9.94, 0.52], [0.87, 0.14, 0.35], [9.16, 9.24, 5.57], [3.95, 3.7, 3.79], [7.12, 3.41, 7.79], [5.01, 0.93, 8.58], [1.31, 7.72, 0.14], [6.82, 7.52, 0.68], [9.94, 3.92, 8.05], [4.63, 0.61, 3.84], [5.13, 8.55, 3.5], [6.62, 6.9, 5.15], [3.71, 10.08, 10.8], [2.71, 9.73, 2.46], [0.65, 10.39, 4.51], [6.49, 9.83, 9.84], [0.03, 8.46, 2.69], [9.57, 6.14, 10.26]], "Sn": [[1.65, 8.7, 3.87], [10.15, 4.41, 2.27], [6.6, 0.65, 3.24], [5.33, 0.6, 10.57], [0.15, 5.9, 6.22], [0.27, 1.56, 4.13], [3.52, 2.03, 4.68], [2.57, 0.48, 1.27], [2.35, 6.45, 1.29], [8.34, 10.63, 9.52], [4.72, 6.75, 4.18]], "Zn": [[5.76, 7.34, 6.98], [8.54, 2.81, 4.94], [7.85, 5.82, 4.11], [3.22, 8.32, 9.77], [0.83, 0.57, 9.17], [4.68, 9.79, 4.94], [3.24, 5.46, 7.63], [1.55, 10.74, 6.26], [8.82, 2.41, 8.19], [2.72, 3.69, 2.32], [9.94, 1.09, 0.84], [6.06, 7.85, 9.84], [0.04, 9.08, 0.84], [2.58, 7.96, 6.77], [7.43, 3.01, 0.71], [7.41, 8.65, 4.98], [10.24, 8.9, 7.19], [9.69, 9.76, 3.62], [5.3, 5.8, 0.97], [10.15, 4.28, 9.97], [5.56, 10.0, 7.98], [0.99, 3.5, 8.03], [6.09, 4.53, 9.0], [8.08, 6.08, 0.6], [3.69, 2.26, 7.98], [7.71, 4.91, 6.72]]}}, "density": {"method": "The volume that VASP's r²SCAN+rVV10 gave after the learned potential's quench.", "known_error": "It was 4% from the measured density (root mean square) in 45 oxide glasses and dense films.", "g_per_cm3": 5.36}, "thermal_conductivity": {"method": "Calculated by the harmonic theory of Allen and Feldman, in r²SCAN+rVV10 without spin, by our plane-wave PAW DFT code. That relaxed the cell's atoms again at its volume, to 0.003 eV/Å, and found its force constants by perturbation theory, at 500 eV and Γ. They were interpolated to 4×4×4 wavevectors, with the long-ranged forces of the Born charges. A mode's diffusivity sums its couplings to the others by the heat flux, and we gave that sum's delta function a Gaussian's standard deviation of 1 meV, which is four spacings of the lower half of the modes. The modes have Bose–Einstein statistics, and the structure is frozen at every temperature. Anharmonicity, the long free paths of sound waves, any electrons' heat and a film's interfaces are left out.", "known_error": "It usually reads low, and it failed its check on films. For about 55 bulk oxide glasses at room temperature, it gave a median 0.8 of the measured value, and 0.65 to 1.1 for eight in ten. About a quarter of those were measured as diffusivities, which we multiplied by our own heat capacities. For 19 oxide and nitride films the median was 0.8 too, but that range was 0.5 to 1.6, and it predicted the changes between one laboratory's films no better than assuming none. In–Zn and In–Ga–Zn oxides read 0.45 to 0.75, and no oxide of Hf or Zr could be checked. Other temperatures are nearly unchecked, and the cold values can be much lower still, as Si₃N₄'s was at 100 K.", "at_300_k_w_per_m_k": 0.721, "along_x_y_and_z_at_300_k_w_per_m_k": [0.766, 0.667, 0.731], "by_temperature_w_per_m_k": {"100 K": 0.409, "150 K": 0.534, "200 K": 0.621, "250 K": 0.68, "300 K": 0.721, "400 K": 0.771, "500 K": 0.798, "600 K": 0.814}}, "dielectric_response": {"method": "Perturbation theory in r²SCAN+rVV10 by our DFT code, on a shifted 2×2×2 mesh, with the ions' part from the harmonic modes at Γ. One soft mode can dominate that part in a cell.", "known_error": "These weren't themselves checked against measurements. In 356 oxide cells both constants were a median 2% above those of a method in VASP, whose static constant erred by about 25% against measured oxides. That one was 1.6 to 1.8 times too high for five of nine films with much La or Zr, and only 0.4 to 0.6 of the four highest measured constants, those of Nb₂O₅, SrTa₂O₆, LaLuO₃ and a bismuth borate.", "electronic_dielectric_constant": 3.97, "static_dielectric_constant": 14.1, "mean_born_charges_e": {"Mg": 2.02, "O": -1.99, "Sn": 3.76, "Zn": 2.08}}, "run_times": ["r²SCAN+rVV10 relaxation, perturbation theory with a field and Allen–Feldman sums in our DFT code (101 atoms): 577 s on 16 vCPUs (AMD EPYC)."]}